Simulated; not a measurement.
{"formula": "Mg10Si3O14(OH)4", "space_group": "Pnnm", "property": "the thermal expansion, the Grüneisen parameter, and the volume and bulk modulus when warm", "method": {"name": "quasi-harmonic phonons, starting from the crystal as relaxed in r²SCAN", "program": "The DFT code; the learned potential PET-OMAD; the learned potential PET-MAD; the learned potential PET-OMat", "settings": {"functional": "r2SCAN", "axes": false}, "run_in": "r²SCAN", "by_quantity": ["bulk modulus: r²SCAN, Reuss's bound at 300 K", "Grüneisen parameter: r²SCAN, quasi-harmonic to first order, at 300 K", "heat capacity: r²SCAN, quasi-harmonic to first order, at constant pressure, with the electrons' part, if any, at 300 K", "linear thermal expansion: r²SCAN, quasi-harmonic to first order, at 300 K; a mean over directions", "mean linear thermal expansion: r²SCAN, quasi-harmonic to first order; a mean over directions"], "in_general": "Phonons at a few wavevectors are calculated with the crystal pulled and pushed, after relaxing it in the chosen functional. Grüneisen's relation gives the expansion, at the volume of 0 K. Further anharmonicity and magnetic disorder are left out. For 50 simple crystals at 300 K, PBEsol and r²SCAN were typically 5–10% off measurement, and one time in ten a quarter off (Adachi, 2009; Corruccini and Gniewek, 1961; others). The DFT code gives the forces and stresses. Our own scripts take the compliance and the phonons by finite differences, and sum over the modes. Learned potentials, on structures that they relaxed, usually guide the choice of wavevectors and swelling.", "caveats": ["Learned potentials only chose its wavevectors and screened its stability.", "This first-order formula was chosen here over the full quasi-harmonic one because it matched measured expansions better, and this crystal may have been among those compared."]}, "caution": "Some of these results are doubtful; see the notes after them.", "structure": {"cell": {"a": 5.098, "b": 13.978, "c": 8.719}, "sites": [["Mg", "4e", 0, 0, 0.3417], ["Mg", "4f", 0, 0.5, 0.3215], ["Mg", "4g", 0.3316, 0.1738, 0], ["Mg", "8h", 0.1577, 0.8234, 0.176], ["H", "8h", 0.0783, 0.1914, 0.3976], ["Si", "2a", 0, 0, 0], ["Si", "4g", 0.0145, 0.3763, 0], ["O", "4g", 0.0076, 0.2586, 0], ["O", "4g", 0.2929, 0.5857, 0], ["O", "4g", 0.3043, 0.921, 0], ["O", "8h", 0.0182, 0.2475, 0.3413], ["O", "8h", 0.1447, 0.0733, 0.1452], ["O", "8h", 0.1682, 0.4135, 0.1565]], "relaxed_in": "r²SCAN", "starting_structure": "a published one from the Crystallography Open Database, whose coordinates are uncertain"}, "values": {"mean_linear_thermal_expansion_at_300_K_by_r²SCAN_in_10⁻⁶/K": 9.1, "mean_linear_thermal_expansion_from_300_to_1000_K_by_r²SCAN_in_10⁻⁶/K": 11.3, "mean_Grüneisen_parameter_at_300_K_by_r²SCAN": 1.35, "thermal_pressure_coefficient_at_300_K_by_r²SCAN_in_MPa/K": 3.97, "Reuss_bulk_modulus_at_300_K_by_r²SCAN_in_GPa": "143.8 (and 151.9 at 0 K without vibrations)", "heat_capacity_at_constant_pressure_at_300_K_by_r²SCAN_in_J/(K·mol_of_atoms)": 16.1, "volume_at_300_K_with_vibrations_by_r²SCAN_in_Å³_per_atom": "9.01 (and 8.88 without them)", "mean_linear_thermal_expansion_at_300_K_in_the_full_quasi-harmonic_approximation_by_r²SCAN_in_10⁻⁶/K": 9.4, "share_of_the_positive_part_of_the_expansion_at_300_K_that_modes_with_a_negative_Grüneisen_parameter_cancel_by_r²SCAN_in_%": 0}, "notes_on_the_results": {"notes": ["Thermal expansion, quasi-harmonic to first order, in the DFT code with r²SCAN. The phonons are frozen waves at one special wavevector, in a supercell of 140 atoms, with the crystal pulled and pushed by up to 0.8%. The wavevectors were chosen by the learned potentials PET-OMAD and PET-MAD, which give 9.3 and 9.8 × 10⁻⁶/K for the mean coefficient, on structures that the potentials relaxed and DFT didn't. In our tests on smaller cells such a set typically missed a denser one's mean coefficient by 1%, and one time in ten by 4%.", "At 300 K the mean linear coefficient is 9.1 × 10⁻⁶/K. The mean coefficient is 2.5 at 100 K, 6.7 at 200 K, 10.3 at 400 K, 11.0 at 500 K, 11.7 at 700 K, 12.1 at 1000 K and 12.3 at 1300 K, and averages 11.3 from 300 to 1000 K. The modes and the stiffness are kept as at 0 K, so a real crystal's coefficient usually rises further when hot.", "At 300 K the coefficient is the mean Grüneisen parameter, 1.35, times the heat capacity, 2.95 J/(K cm³), over three times the bulk modulus, 146.0 GPa by Reuss's bound, all at the volume that zero-point motion gives at 0 K. The first two multiply to the thermal pressure coefficient, by which the pressure rises at fixed volume: 3.97 MPa/K. The full quasi-harmonic approximation, which lets the crystal soften as it swells and here, as a simplification, takes each frequency as a straight line in the strain, gives 9.4 × 10⁻⁶/K, and in insulators tends to overshoot.", "The lowest third of the modes, at 252 cm⁻¹ on average and with 48% of their kinetic energy on Mg, have a Grüneisen parameter of 1.47, and add 4.6 × 10⁻⁶/K to the mean coefficient. For the middle third (438 cm⁻¹, 63% on O) those are 1.42 and 3.5, and for the highest (1086 cm⁻¹, 50% on O) 0.88 and 1.0. In our test, a finer set of wavevectors typically moved such a parameter by under 0.1, but by up to 0.4, and a frequency by up to 6%. Modes with a negative Grüneisen parameter cancel under 1% of what the rest adds.", "Zero-point motion changes the static crystal's volume by +1.09%, and warming to 300 K by a further +0.41%, which makes 9.01 Å³ per atom. That takes the bulk modulus from the static crystal's 151.9 GPa to 143.8. The heat capacity at 300 K is 15.9 J/(K·mol of atoms) at constant volume, and 16.1 at constant pressure.", "The calculated modes' frequencies follow, in cm⁻¹ at the volume of 0 K, with each one's Grüneisen parameter under an even pressure in brackets. At q = (0, 0, 1/2): 2 × 97 (1.72), 2 × 103 (1.12), 2 × 147 (1.89), 2 × 150 (0.79), 2 × 156 (1.59), 2 × 167 (1.14), 2 × 177 (1.14), 2 × 200 (1.86), 2 × 221 (1.47), 2 × 227 (1.28), 2 × 230 (1.86), 2 × 238 (0.92), 2 × 245 (1.30), 2 × 245 (0.90), 2 × 248 (1.84), 2 × 251 (1.90), 2 × 258 (1.64), 2 × 259 (1.06), 2 × 264 (1.75), 2 × 276 (1.59), 2 × 276 (1.07), 2 × 278 (1.18), 2 × 286 (1.34), 2 × 294 (1.17), 2 × 295 (2.02), 2 × 301 (1.43), 2 × 301 (1.61), 2 × 310 (1.44), 2 × 311 (1.58), 2 × 319 (1.75), 2 × 324 (1.18), 2 × 326 (1.72), 2 × 341 (2.03), 2 × 342 (1.96), 2 × 346 (1.48), 2 × 351 (1.90), 2 × 355 (1.79), 2 × 356 (1.90), 2 × 360 (1.84), 2 × 363 (1.67), 2 × 370 (1.64), 2 × 371 (1.83), 2 × 378 (1.66), 2 × 379 (1.47), 2 × 382 (1.95), 2 × 385 (1.71), 2 × 396 (1.44), 2 × 400 (1.72), 2 × 416 (1.55), 2 × 427 (1.25), 2 × 427 (1.42), 2 × 435 (1.18), 2 × 435 (1.36), 2 × 440 (1.43), 2 × 446 (1.56), 2 × 456 (1.30), 2 × 460 (1.51), 2 × 465 (1.28), 2 × 471 (1.25), 2 × 472 (1.14), 2 × 479 (1.21), 2 × 491 (1.07), 2 × 501 (1.12), 2 × 503 (1.11), 2 × 504 (0.77), 2 × 508 (0.95), 2 × 524 (1.16), 2 × 538 (0.86), 2 × 541 (0.75), 2 × 549 (0.78), 2 × 555 (0.94), 2 × 571 (1.30), 2 × 574 (1.46), 2 × 577 (1.05), 2 × 582 (1.07), 2 × 582 (1.11), 2 × 594 (1.19), 2 × 602 (0.81), 2 × 605 (0.82), 2 × 612 (0.99), 2 × 615 (1.19), 2 × 622 (0.87), 2 × 680 (0.67), 2 × 685 (0.75), 2 × 730 (0.70), 2 × 810 (0.32), 2 × 810 (0.26), 2 × 812 (0.78), 2 × 816 (0.80), 2 × 836 (0.77), 2 × 842 (0.81), 2 × 849 (0.94), 2 × 881 (0.88), 2 × 888 (0.87), 2 × 915 (0.72), 2 × 978 (0.41), 2 × 982 (0.39), 2 × 983 (0.42), 2 × 1004 (0.51), 2 × 1176 (0.47), 2 × 1178 (0.47), 2 × 3484 (−0.08), 2 × 3487 (−0.08), 2 × 3550 (−0.02), 2 × 3560 (−0.01). Here q is in the reciprocal axes of the conventional cell.", "In DFT the crystal is stable at the wavevectors that were calculated, near the volume that zero-point motion gives it, and hasn't been tested elsewhere. It is stable throughout the zone in the learned potentials PET-OMAD, PET-MAD and PET-OMat, on structures that the potentials relaxed and DFT didn't. Left out are defects, melting and other changes of phase, and any anharmonicity beyond the modes' shift with strain."], "on_the_method": {"caveats": ["The wavevectors were chosen by the learned potentials PET-OMAD and PET-MAD, which give 9.3 and 9.8 × 10⁻⁶/K for the mean coefficient, on structures that the potentials relaxed and DFT didn't. In our tests on smaller cells such a set typically missed a denser one's mean coefficient by 1%, and one time in ten by 4%.", "For the middle third (438 cm⁻¹, 63% on O) those are 1.42 and 3.5, and for the highest (1086 cm⁻¹, 50% on O) 0.88 and 1.0. In our test, a finer set of wavevectors typically moved such a parameter by under 0.1, but by up to 0.4, and a frequency by up to 6%."]}}, "run_times": {"this_calculation": ["The learned potential PET-OMAD, relaxation, and quasi-harmonic phonons in supercells (70-atom unit cell): 13 min on 16 vCPUs (AMD EPYC).", "The learned potential PET-MAD, relaxation, and quasi-harmonic phonons in supercells (70-atom unit cell): 9.4 min on 16 vCPUs (Intel Xeon).", "The learned potential PET-OMat, relaxation, and quasi-harmonic phonons in supercells (70-atom unit cell): 7.1 min on 16 vCPUs (Intel Xeon).", "r²SCAN single point, 120 runs: from 10 s (70 atoms, 36 k-points) to 64 s (140 atoms, 8 k-points) on 16 vCPUs, summing to 49 min.", "Together these used 21 vCPU-hours."]}}